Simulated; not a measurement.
{"formula": "Ti5Si2Bi", "space_group": "I4/mcm", "property": "plasma frequency and Fermi velocity", "method": {"name": "r²SCAN", "program": "The DFT code and BoltzTraP2 26.3.1", "known_error": "In our tests on 28 metals, its plasma frequencies missed the measured ones by 13% in the median and were mostly too high, most of all in the magnets Fe and FeSn, at 1.7 and 2.6 times the measured."}, "notes": ["BoltzTraP2 interpolated the bands from 183 irreducible k-points. The sums over the Fermi surface are at 300 K, without spin–orbit coupling. The plasma frequency is Drude's, unscreened. All electrons are taken to have one mean free path λ, which isn't calculated. Correlations that make electrons heavier are left out."], "values": {"plasma_frequency_eV": 2.35, "rms_fermi_velocity_1e5_m_per_s": 2.06, "resistivity_times_mean_free_path_1e-16_ohm_m2": 19.7, "lowest_plasma_frequency_eV": 2.14, "highest_plasma_frequency_eV": 2.72, "resistivity_times_mean_free_path_along_best_axis_1e-16_ohm_m2": 14.0, "resistivity_times_mean_free_path_along_worst_axis_1e-16_ohm_m2": 24.8}, "structure": {"cell": {"a": 6.648, "c": 12.238}, "sites": [["Ti", "4c", 0, 0, 0], ["Ti", "16l", 0.1631, 0.6631, 0.1382], ["Si", "8h", 0.3682, 0.8682, 0], ["Bi", "4a", 0, 0, 0.25]], "relaxed_in": "r²SCAN", "starting_structure": "a calculated one from the Alexandria database"}, "ground_state": {"method": "r²SCAN", "program": "dft", "energy_above_hull_meV_per_atom": 25, "magnetic_order": "none"}, "notes_on_the_results": {"notes": ["The plasma frequency is 2.14 eV in the ab plane and 2.72 along c, with a root mean square of 2.35. On their own k-mesh, these sums have 0.84 states per eV and atom at the Fermi level.", "The resistivity times λ is 24.8 × 10⁻¹⁶ Ω m² in the ab plane and 14.0 along c, with a harmonic mean of 19.7."]}, "run_times": {"this_property": ["r²SCAN single point with band energies, 5 runs (16 atoms, 200 k-points): from 9 s (bands at 38 k-points) to 39 s (bands at 320 k-points) on 16 vCPUs (AMD EPYC), summing to 1.9 min.", "BoltzTraP2, band interpolation and Boltzmann transport, 3 runs (16 atoms, 10 bands): from 5 s (183 irreducible k-points) to 7 s (38 irreducible k-points) on 4 vCPUs, summing to 18 s.", "Together these used 31 vCPU-minutes."]}}